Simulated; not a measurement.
{"formula": "Nb4CrRu3", "space_group": "P4/mmm", "property": "electric field gradients and quadrupole couplings", "method": {"name": "r²SCAN", "program": "dft", "known_error": "In our tests on 74 crystals, none a known magnet or with a U, 83 quadrupole couplings lay typically 10% from the measured ones, but small ones can be far off, and in four salts with nearly degenerate d orbitals Fe's Mössbauer splittings were mostly 1.6 to 3 times too large."}, "notes": ["The gradients are for atoms at rest. Vzz is the tensor's principal value of largest size. A coupling is the size of eQVzz/h, for the isotope's tabulated quadrupole moment Q (Stone, IAEA, INDC(NDS)-0833, 2021). A site's number counts its element's sites in the structure's order.", "The gradients are those of the magnetic state, whose order, uneven filling of the orbitals or slight distortion can give a site a gradient or an asymmetry that the structure's symmetry forbids. Where it makes a site's atoms differ, the largest is given. An NQR line leaves out the hyperfine field of that order, which would split it.", "The remaining notes are on the crystal's structure and ground state.", "r²SCAN puts the magnetic metals Cr, Fe and Co too low in energy beside many of their compounds, so one that has been made can seem unstable, most of all where that element is among its competing phases."], "caution": "Some of these results are doubtful; see the notes after them.", "values": {"sites": {"Nb1": {"Vzz_1e21_V_per_m2": -1.03, "asymmetry": 0.0, "Vzz_axis": "along c", "isotope": "93Nb", "quadrupole_coupling_size_MHz": 7.96, "highest_NQR_line_MHz": 1.33}, "Nb2": {"Vzz_1e21_V_per_m2": 0.82, "asymmetry": 0.0, "Vzz_axis": "along c", "isotope": "93Nb", "quadrupole_coupling_size_MHz": 6.33, "highest_NQR_line_MHz": 1.06}, "Cr": {"Vzz_1e21_V_per_m2": 2.51, "asymmetry": 0.0, "isotope": "53Cr", "quadrupole_coupling_size_MHz": 9.11, "highest_NQR_line_MHz": 4.55}, "Ru1": {"Vzz_1e21_V_per_m2": 0.5, "asymmetry": 0.0, "isotope": "101Ru", "quadrupole_coupling_size_MHz": 5.56, "highest_NQR_line_MHz": 1.67}, "Ru2": {"Vzz_1e21_V_per_m2": null}}}, "structure": {"cell": {"a": 3.115, "c": 12.77}, "sites": [["Nb", "2g", 0, 0, 0.1168], ["Nb", "2g", 0, 0, 0.3729], ["Cr", "1c", 0.5, 0.5, 0], ["Ru", "1d", 0.5, 0.5, 0.5], ["Ru", "2h", 0.5, 0.5, 0.2463]], "relaxed_in": "r²SCAN", "starting_structure": "a calculated one from the Alexandria database"}, "ground_state": {"method": "r²SCAN", "program": "dft", "energy_above_hull_meV_per_atom": 71, "magnetic_order": "ferromagnetic"}, "notes_on_the_results": {"notes": ["In 10²¹ V/m², Vzz comes out as −0.2 (asymmetry 0.00) at Ru2. That isn't given as a value, since it changes much with the k-points.", "By Löwdin's projections, Nb1's d orbitals hold 4.20 electrons, and dxy + dx²−y² − (dxz + dyz)/2 − dz² is −0.01, with z along the axis of Vzz; Nb2's d orbitals hold 4.13 electrons, and dxy + dx²−y² − (dxz + dyz)/2 − dz² is +0.01, with z along the axis of Vzz. These counts move charge from anions to cations, so they compare only between sites with like neighbours, and to about 0.03 electron. A positive imbalance makes Vzz more positive, but uneven p orbitals, which aren't counted, often outweigh it.", "At Cr and Ru1, a coarser mesh of k-points may change the gradient by up to a quarter, or by 0.04 × 10²¹ V/m² where it is small.", "The remaining notes are on the crystal's structure and ground state.", "DFT often gives a metal weak moments that the real one lacks, so this one's may not be real.", "The ground state leaves out spin–orbit coupling, which is strong on Ru, and can change or remove the moments, and with them the order and any gap."]}, "run_times": {"this_property": ["r²SCAN single point with electric field gradients, 2 runs (8 atoms, spin-polarised): 42 s (1,536 k-points) and 92 s (3,136 k-points) on 16 vCPUs (AMD EPYC).", "r²SCAN single point (8 atoms, 784 k-points, spin-polarised): 86 s on 4 vCPUs (AMD EPYC).", "Together these used 41 vCPU-minutes."]}}